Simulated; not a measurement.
{"formula": "TlCl2", "space_group": "I4_1/a", "property": "surface energy and band edges", "of": {"face": "(0 0 1)", "termination": "Cl, with Tl at 1.34 Å beneath it as cut"}, "method": {"name": "r²SCAN+rVV10 on a slab, with HSE06 for the band edges that are marked so", "program": "dft", "known_error": "In our tests on ten faces, ionisation energies were on average 0.4 eV off in HSE06 and 0.8 in r²SCAN, and up to 1.1 and 1.7 too low (MgO), and seven faces' affinities 0.3 and 0.4 eV off on average, and up to 0.9 and 1.2; the surface energy is untested."}, "notes": ["The cut breaks 8.2 Tl–Cl (3.25 Å) bonds per nm², for the two new faces together.", "The slab is bare and stoichiometric. A learned potential (PET-OMat) chose its cut and starting positions, from which r²SCAN+rVV10 relaxed it, with its middle held. A reconstruction may have been missed.", "The remaining notes are on the crystal's structure and ground state.", "The gap of a halide in r²SCAN+rVV10 is typically 25 to 35% too narrow, by our tests."], "structure": {"origin_choice": 2, "cell": {"a": 6.975, "c": 15.058}, "sites": [["Tl", "4a", 0, 0.25, 0.125], ["Tl", "4b", 0, 0.25, 0.625], ["Cl", "16f", 0.1708, 0.0082, 0.2141]], "relaxed_in": "r²SCAN+rVV10", "starting_structure": "a calculated one from the Materials Project", "slab": {"atoms": 36, "thickness_A": 22.6, "surface_cell": {"a": 6.98, "b": 6.98, "gamma": 90.0}}}, "values": {"surface_energy_J_per_m2": 0.19, "ionisation_energy_eV": 7.55, "electron_affinity_eV": 5.28, "ionisation_energy_hse06_eV": 7.92, "electron_affinity_hse06_eV": 4.95, "gap_at_face_eV": 2.27, "tensile_surface_stress_averaged_over_directions_N_per_m": 0.2, "outer_atoms_move_out_from_slab_middle_A": {"Cl": -0.04}}, "ground_state": {"method": "r²SCAN+rVV10", "program": "dft", "energy_above_hull_meV_per_atom": 12, "magnetic_order": "none"}, "notes_on_the_results": {"notes": ["The values leave out spin–orbit coupling, which takes the crystal's gap from 2.27 to 2.26 eV, and can move both band edges."]}, "run_times": {"this_property": ["The learned potential PET-OMat, first guess at the structure, which DFT may not use (12 atoms): 10 s on 4 vCPUs (AMD EPYC).", "The learned potential PET-OMat, screening and relaxations of candidate slabs, 3 runs (at most 128 atoms): from 72 s (1 face) to 4.6 min (12 faces) on 16 vCPUs, summing to 7.4 min.", "r²SCAN+rVV10 relaxation in a fixed cell, 6 runs (cell with vacuum): from 11 s (24 atoms, 9 k-points, 7 steps) to 51 s (60 atoms, 4 k-points, 8 steps) on 16 vCPUs (AMD EPYC), summing to 2.9 min.", "r²SCAN+rVV10 single point, 6 runs: from 12 s (12 atoms, 36 k-points) to 23 s (24 atoms, 9 k-points, cell with vacuum) on 4 vCPUs (AMD EPYC), summing to 94 s.", "r²SCAN+rVV10 single point, 6 runs (cell with vacuum): from 11 s (24 atoms, 9 k-points) to 28 s (60 atoms, 9 k-points) on 16 vCPUs (AMD EPYC), summing to 97 s.", "r²SCAN+rVV10 single point with band energies, 3 runs (9 k-points, cell with vacuum): from 27 s (36 atoms, bands at 20 k-points) to 55 s (60 atoms, bands at 14 k-points) on 16 vCPUs (AMD EPYC), summing to 1.8 min.", "r²SCAN+rVV10 single point with band energies, 2 runs (12 atoms, bands at 1 k-point): 7 s (3×3×3 k-mesh) and 9 s (32 k-points) on 4 vCPUs (AMD EPYC).", "HSE06 single point with band energies (12 atoms, 32 k-points, bands at 3 k-points): 18 s on 16 vCPUs (AMD EPYC).", "HSE06 single point, 3 runs (4 k-points, cell with vacuum): from 27 s (24 atoms) to 84 s (36 atoms) on 16 vCPUs, summing to 2.4 min.", "Together these used 4.5 vCPU-hours.", "These runs were for 3 cuts of its faces together."]}}